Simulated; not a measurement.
{"series": "AlN with n Zn on cation sites and n Ti on cation sites, in a cell of 48 formula units, as a film at +3% strain", "what_changes": "the number n", "about": "These values are gathered from the members' own records, and the series may have further members that aren't given here. A pair of members is compared in the methods that have both. The methods disagree on it if two put it in opposite orders, each by more than any stated margin, and it's otherwise too close to tell if one is within that margin. Signs are counted likewise. A percentage is null where the mean size is within the margin. Agreement between methods doesn't show that they're right.", "quantities": [{"quantity": "the wurtzite phase's gap, in eV", "methods_and_checks": ["DFT, from structures that the learned potential PET-MAD proposed. Each semilocal functional has its own relaxations, and any other method is a single point on those of r²SCAN+rVV10. A film is a bulk cell, strained from its own composition's stress-free wurtzite phase. The gap counts a defect's level. The nearest checks against measurements follow. The HSE06 gap, against AlScN, AlBN, AlYN and ZnMgO films: 12% off on 13 values (mark 10%); the changes are 39% off; 7 of 8 go the right way. This missed our marks."], "members": [{"member": "n = 0 (Al48N48)", "r²SCAN+rVV10": 4.26, "r²SCAN": 4.27, "PBEsol": 3.51, "LDA": 3.8, "HSE06": 4.99, "G₀W₀@r²SCAN": 5.73}, {"member": "n = 4 (Al40Zn4Ti4N48)", "r²SCAN+rVV10": 1.9, "r²SCAN": 1.91, "PBEsol": 1.64, "LDA": 1.62, "HSE06": 2.86}, {"member": "n = 8 (Al32Zn8Ti8N48)", "r²SCAN+rVV10": 1.55, "r²SCAN": 1.57, "PBEsol": 1.32, "LDA": 1.26, "HSE06": 2.51}], "agreement": {"margin": 0.03, "all methods": {"on_each_member's_sign": {"agree": 3, "disagree": 0}, "on_each_pair's_order": {"agree": 3, "disagree": 0}}, "r²SCAN against r²SCAN+rVV10": {"on_each_member's_sign": {"agree": 3, "disagree": 0}, "on_each_pair's_order": {"agree": 3, "disagree": 0}, "mean_difference": 0.0133, "mean_absolute_difference_as_percent_of_the_mean_size": 0.5, "mean_absolute_difference_in_changes_between_members_as_percent_of_their_mean_size": 0.4}, "PBEsol against r²SCAN+rVV10": {"on_each_member's_sign": {"agree": 3, "disagree": 0}, "on_each_pair's_order": {"agree": 3, "disagree": 0}, "mean_difference": -0.413, "mean_absolute_difference_as_percent_of_the_mean_size": 16.1, "mean_absolute_difference_in_changes_between_members_as_percent_of_their_mean_size": 19.2}, "LDA against r²SCAN+rVV10": {"on_each_member's_sign": {"agree": 3, "disagree": 0}, "on_each_pair's_order": {"agree": 3, "disagree": 0}, "mean_difference": -0.343, "mean_absolute_difference_as_percent_of_the_mean_size": 13.4, "mean_absolute_difference_in_changes_between_members_as_percent_of_their_mean_size": 6.6}, "HSE06 against r²SCAN+rVV10": {"on_each_member's_sign": {"agree": 3, "disagree": 0}, "on_each_pair's_order": {"agree": 3, "disagree": 0}, "mean_difference": 0.883, "mean_absolute_difference_as_percent_of_the_mean_size": 34.4, "mean_absolute_difference_in_changes_between_members_as_percent_of_their_mean_size": 8.5}}}, {"quantity": "the barrier to uniform reversal by the layered hexagonal structure, in meV per formula unit", "methods_and_checks": ["DFT, from structures that the learned potential PET-MAD proposed. Each semilocal functional has its own relaxations, and any other method is a single point on those of r²SCAN+rVV10. A film is a bulk cell, strained from its own composition's stress-free wurtzite phase. A barrier is its top over the starting state, so it leaves out the larger climb from any lower structure on the way. Barriers have no measured values. The nearest checks against measurements follow, for r²SCAN+rVV10. The steepest slope of a uniform reversal's energy against its polarisation, in stress-free cells, against alloy films' coercive fields: 4.0 times as large on 9 values (mark 50%). This missed our marks. In clamped AlScN it's 6 times. Films switch by nuclei and moving walls. That slope's relative changes, against those of coercive fields: the changes are 39% off; 12 of 14 go the right way. This met our marks."], "members": [{"member": "n = 0 (Al48N48)", "r²SCAN+rVV10": 212.6, "r²SCAN": 221.2, "PBEsol": 183.5, "LDA": 182.8, "HSE06": 211.9, "RPA@r²SCAN": 219.0}, {"member": "n = 4 (Al40Zn4Ti4N48)", "r²SCAN+rVV10": 160.8, "r²SCAN": 169.9, "PBEsol": 132.0, "LDA": 129.2, "HSE06": 162.5}, {"member": "n = 8 (Al32Zn8Ti8N48)", "r²SCAN+rVV10": 142.1, "r²SCAN": 152.0, "PBEsol": 115.0, "LDA": 110.1, "HSE06": 148.5}], "agreement": {"margin": 2.0, "all methods": {"on_each_member's_sign": {"agree": 3, "disagree": 0}, "on_each_pair's_order": {"agree": 3, "disagree": 0}}, "r²SCAN against r²SCAN+rVV10": {"on_each_member's_sign": {"agree": 3, "disagree": 0}, "on_each_pair's_order": {"agree": 3, "disagree": 0}, "mean_difference": 9.2, "mean_absolute_difference_as_percent_of_the_mean_size": 5.4, "mean_absolute_difference_in_changes_between_members_as_percent_of_their_mean_size": 1.8}, "PBEsol against r²SCAN+rVV10": {"on_each_member's_sign": {"agree": 3, "disagree": 0}, "on_each_pair's_order": {"agree": 3, "disagree": 0}, "mean_difference": -28.3, "mean_absolute_difference_as_percent_of_the_mean_size": 16.5, "mean_absolute_difference_in_changes_between_members_as_percent_of_their_mean_size": 2.8}, "LDA against r²SCAN+rVV10": {"on_each_member's_sign": {"agree": 3, "disagree": 0}, "on_each_pair's_order": {"agree": 3, "disagree": 0}, "mean_difference": -31.1, "mean_absolute_difference_as_percent_of_the_mean_size": 18.1, "mean_absolute_difference_in_changes_between_members_as_percent_of_their_mean_size": 3.1}, "HSE06 against r²SCAN+rVV10": {"on_each_member's_sign": {"agree": 3, "disagree": 0}, "on_each_pair's_order": {"agree": 3, "disagree": 0}, "mean_difference": 2.47, "mean_absolute_difference_as_percent_of_the_mean_size": 1.7, "mean_absolute_difference_in_changes_between_members_as_percent_of_their_mean_size": 10.1}}}, {"quantity": "the barrier on the lowest free path found, in meV per formula unit", "methods_and_checks": ["DFT, from structures that the learned potential PET-MAD proposed. Each semilocal functional has its own relaxations, and any other method is a single point on those of r²SCAN+rVV10. A film is a bulk cell, strained from its own composition's stress-free wurtzite phase. A barrier is its top over the starting state, so it leaves out the larger climb from any lower structure on the way. On a free path the rows of atoms needn't reverse in step, so its barrier depends on the cell's size. The main method is r²SCAN+rVV10. The other methods have only the saddle that is highest in the main one. Barriers have no measured values. The nearest checks against measurements follow, for r²SCAN+rVV10. The steepest slope of a uniform reversal's energy against its polarisation, in stress-free cells, against alloy films' coercive fields: 4.0 times as large on 9 values (mark 50%). This missed our marks. In clamped AlScN it's 6 times. Films switch by nuclei and moving walls. That slope's relative changes, against those of coercive fields: the changes are 39% off; 12 of 14 go the right way. This met our marks."], "members": [{"member": "n = 0 (Al48N48)", "r²SCAN+rVV10": 81.3, "r²SCAN": 78.8, "PBEsol": 78.1, "LDA": 80.9, "HSE06": 79.1}, {"member": "n = 4 (Al40Zn4Ti4N48)", "r²SCAN+rVV10": 68.4, "r²SCAN": 66.2, "PBEsol": 65.0, "LDA": 67.3, "HSE06": 66.0}, {"member": "n = 8 (Al32Zn8Ti8N48)", "r²SCAN+rVV10": 66.6, "r²SCAN": 65.0, "PBEsol": 62.0, "LDA": 63.6, "HSE06": 65.0}], "agreement": {"margin": 2.0, "all methods": {"on_each_member's_sign": {"agree": 3, "disagree": 0}, "on_each_pair's_order": {"agree": 2, "disagree": 0, "too_close_to_tell": 1}}, "r²SCAN against r²SCAN+rVV10": {"on_each_member's_sign": {"agree": 3, "disagree": 0}, "on_each_pair's_order": {"agree": 2, "disagree": 0, "too_close_to_tell": 1}, "mean_difference": -2.1, "mean_absolute_difference_as_percent_of_the_mean_size": 2.9, "mean_absolute_difference_in_changes_between_members_as_percent_of_their_mean_size": 6.1}, "PBEsol against r²SCAN+rVV10": {"on_each_member's_sign": {"agree": 3, "disagree": 0}, "on_each_pair's_order": {"agree": 2, "disagree": 0, "too_close_to_tell": 1}, "mean_difference": -3.73, "mean_absolute_difference_as_percent_of_the_mean_size": 5.2, "mean_absolute_difference_in_changes_between_members_as_percent_of_their_mean_size": 9.5}, "LDA against r²SCAN+rVV10": {"on_each_member's_sign": {"agree": 3, "disagree": 0}, "on_each_pair's_order": {"agree": 2, "disagree": 0, "too_close_to_tell": 1}, "mean_difference": -1.5, "mean_absolute_difference_as_percent_of_the_mean_size": 2.1, "mean_absolute_difference_in_changes_between_members_as_percent_of_their_mean_size": 17.7}, "HSE06 against r²SCAN+rVV10": {"on_each_member's_sign": {"agree": 3, "disagree": 0}, "on_each_pair's_order": {"agree": 2, "disagree": 0, "too_close_to_tell": 1}, "mean_difference": -2.07, "mean_absolute_difference_as_percent_of_the_mean_size": 2.9, "mean_absolute_difference_in_changes_between_members_as_percent_of_their_mean_size": 5.4}}}, {"quantity": "the polarisation that reverses by the layered hexagonal structure, in μC/cm²", "methods_and_checks": ["DFT, from structures that the learned potential PET-MAD proposed. Each semilocal functional has its own relaxations, and any other method is a single point on those of r²SCAN+rVV10. A film is a bulk cell, strained from its own composition's stress-free wurtzite phase. The nearest checks against measurements follow, for r²SCAN+rVV10. The polarisation, against the remanent one of AlScN, AlBN, AlYN, AlGdN, GaScN and ZnMgO films: 7% off on 15 values (mark 10%); the changes are 37% off; 6 of 6 go the right way. This met our marks."], "members": [{"member": "n = 0 (Al48N48)", "r²SCAN+rVV10": 121.0, "r²SCAN": 120.8, "PBEsol": 119.1, "LDA": 120.9}, {"member": "n = 4 (Al40Zn4Ti4N48)", "r²SCAN+rVV10": 115.2, "r²SCAN": 115.6, "PBEsol": 113.1, "LDA": 114.2}, {"member": "n = 8 (Al32Zn8Ti8N48)", "r²SCAN+rVV10": 113.0, "r²SCAN": 113.6, "PBEsol": 111.1}], "agreement": {"margin": 0.3, "all methods": {"on_each_member's_sign": {"agree": 3, "disagree": 0}, "on_each_pair's_order": {"agree": 3, "disagree": 0}}, "r²SCAN against r²SCAN+rVV10": {"on_each_member's_sign": {"agree": 3, "disagree": 0}, "on_each_pair's_order": {"agree": 3, "disagree": 0}, "mean_difference": 0.267, "mean_absolute_difference_as_percent_of_the_mean_size": 0.3, "mean_absolute_difference_in_changes_between_members_as_percent_of_their_mean_size": 10.0}, "PBEsol against r²SCAN+rVV10": {"on_each_member's_sign": {"agree": 3, "disagree": 0}, "on_each_pair's_order": {"agree": 3, "disagree": 0}, "mean_difference": -1.97, "mean_absolute_difference_as_percent_of_the_mean_size": 1.7, "mean_absolute_difference_in_changes_between_members_as_percent_of_their_mean_size": 2.5}, "LDA against r²SCAN+rVV10": {"on_each_member's_sign": {"agree": 2, "disagree": 0}, "on_each_pair's_order": {"agree": 1, "disagree": 0}, "mean_difference": -0.55, "mean_absolute_difference_as_percent_of_the_mean_size": 0.5, "mean_absolute_difference_in_changes_between_members_as_percent_of_their_mean_size": 15.5}}}]}